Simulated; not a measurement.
{"material": "amorphous Hf₀.₅Nb₀.₅O₁.₆₄N₀.₄₁ on GaN", "family": "amorphous insulators on GaN and silicon carbide", "design": {"channel": "GaN", "host": "Nb", "guest": "Hf", "share": 0.5, "nitrogen": 0.2}, "what": "one periodic stack of amorphous Hf₀.₅Nb₀.₅O₁.₆₄N₀.₄₁ and GaN(0001), with two interfaces", "formula": "Ga120Hf18Nb18H18N136O66", "method": "Quenched from the melt with the learned potential PET-MAD, and partly relaxed in r²SCAN with the channel's inner planes held. The barriers use this stack's line-up, HSE06 edges for the channel, and dielectric-dependent PBE0 edges for the vibrating glass. The channel is two mirrored halves, whose backs are capped with hydrogen and face each other across a gap.", "check_against_measurements": {"summary": "Barriers for holes were compared with 18 photoemission values from three groups, mostly of simple oxides on GaN. A change of insulator within one group's values was 0.63 eV off, against 1.03 eV for predicting no change, but among the metal oxides alone it was hardly better than predicting no change. Barriers for electrons failed the same check (1.6 eV off, no better than no change), and oxynitrides, the interface's own dipole and the other properties are unchecked.", "properties": {"barrier for holes": {"bar": "missed, with an error in a change of 0.63 eV, where 0.5 was allowed and predicting no change gives 1.03", "least_change_taken_as_resolved": "0.65 eV"}}, "failed": {"barrier for electrons": "an error in a change of 1.63 eV, against a bar of 0.50 and 1.60 for predicting no change"}}, "known_limit": "Against 12 measured cases on GaN and SiC, ten of this method's conduction edges were within about 0.8 eV, as often high as low. MgO's was about 3 eV too low, and that of an oxide of Al and Ti 1.5 eV too high. So a change in the barrier for electrons between insulators was no better than predicting none.", "caveats": ["By our own rule, a cell is partly crystallised if its cations' strongest Bragg peak is over half a perfect crystal's. Glassy ones have 0.15 to 0.4 of it, and some lie between.", "The hybrid's gaps of these glasses can miss those of real films by about 2 eV either way. Silica's is 9.9 eV against a measured 8.9 (Afanas'ev and Stesmans, 2000), and MgO's barriers on GaN are 2.3 eV for holes and 0.1 for electrons, against a measured 1.2 and 2.8 (Supardan and colleagues, 2019)."], "against_photoemission": "This very pair wasn't compared. In the check's HfO₂ on GaN, the barrier for holes is 0.31 eV above the median of 2 series of measurements (whose values span 1.3 eV). Nitrogen moves the valence edge, and this design may miss by another amount.", "quench_ps": 14.1, "partly_crystallised": false, "strongest_bragg_peak_of_the_cations": 0.268, "barriers_ev": {"electrons": 0.301, "holes": 0.331}, "r2scan_gap_at_one_k_point_ev": 2.079, "largest_force_left_ev_angstrom": 0.125, "structure_from_learned_potential": {"lattice_angstrom": [[9.567, 5.524, 0.0], [-9.567, 5.524, 0.0], [0.0, 0.0, 46.576]], "sites_fractional": [["Ga", 0.0013, 0.5035, 0.6009], ["Ga", 0.1592, 0.8446, 0.6024], ["Ga", 0.0118, 0.9904, 0.6024], ["Ga", 0.1637, 0.333, 0.6026], ["Ga", 0.3339, 0.6675, 0.6029], ["Ga", 0.3347, 0.1706, 0.6021], ["Ga", 0.4958, 0.499, 0.6019], ["Ga", 0.6663, 0.8349, 0.6013], ["Ga", 0.4957, 0.9976, 0.5997], ["Ga", 0.6652, 0.3328, 0.6029], ["Ga", 0.8307, 0.6661, 0.6023], ["Ga", 0.8361, 0.1679, 0.6024], ["N", 0.1685, 0.676, 0.5908], ["N", 0.3307, 0.0031, 0.5884], ["N", 0.166, 0.166, 0.5894], ["N", 0.3311, 0.4999, 0.5881], ["N", 0.4997, 0.8322, 0.5874], ["N", 0.5018, 0.3359, 0.5883], ["N", 0.6629, 0.6655, 0.589], ["N", 0.8415, 0.0006, 0.5911], ["N", 0.6662, 0.1657, 0.589], ["N", 0.8307, 0.4995, 0.5888], ["N", 0.9906, 0.8236, 0.5853], ["N", 0.9995, 0.3351, 0.5881], ["Ga", 0.1675, 0.6686, 0.5473], ["Ga", 0.3325, 0.0004, 0.5464], ["Ga", 0.1666, 0.1668, 0.5469], ["Ga", 0.3333, 0.5001, 0.5466], ["Ga", 0.4997, 0.8324, 0.5461], ["Ga", 0.5006, 0.3339, 0.5465], ["Ga", 0.6663, 0.6662, 0.5468], ["Ga", 0.835, 0.0002, 0.5473], ["Ga", 0.667, 0.1672, 0.5467], ["Ga", 0.8327, 0.5002, 0.5467], ["Ga", 0.9987, 0.832, 0.545], ["Ga", 0.0003, 0.3335, 0.5464], ["N", 0.0, 0.5, 0.5329], ["N", 0.1667, 0.8333, 0.5329], ["N", 0.0, 0.0, 0.5329], ["N", 0.1667, 0.3333, 0.5329], ["N", 0.3333, 0.6667, 0.5329], ["N", 0.3333, 0.1667, 0.5329], ["N", 0.5, 0.5, 0.5329], ["N", 0.6667, 0.8333, 0.5329], ["N", 0.5, 0.0, 0.5329], ["N", 0.6667, 0.3333, 0.5329], ["N", 0.8333, 0.6667, 0.5329], ["N", 0.8333, 0.1667, 0.5329], ["Ga", 0.0, 0.5, 0.4909], ["Ga", 0.1667, 0.8333, 0.4909], ["Ga", 0.0, 0.0, 0.4909], ["Ga", 0.1667, 0.3333, 0.4909], ["Ga", 0.3333, 0.6667, 0.4909], ["Ga", 0.3333, 0.1667, 0.4909], ["Ga", 0.5, 0.5, 0.4909], ["Ga", 0.6667, 0.8333, 0.4909], ["Ga", 0.5, 0.0, 0.4909], ["Ga", 0.6667, 0.3333, 0.4909], ["Ga", 0.8333, 0.6667, 0.4909], ["Ga", 0.8333, 0.1667, 0.4909], ["N", 0.1667, 0.6667, 0.4771], ["N", 0.3333, 1.0, 0.4771], ["N", 0.1667, 0.1667, 0.4771], ["N", 0.3333, 0.5, 0.4771], ["N", 0.5, 0.8333, 0.4771], ["N", 0.5, 0.3333, 0.4771], ["N", 0.6667, 0.6667, 0.4771], ["N", 0.8333, 1.0, 0.4771], ["N", 0.6667, 0.1667, 0.4771], ["N", 0.8333, 0.5, 0.4771], ["N", 0.0, 0.8333, 0.4771], ["N", 1.0, 0.3333, 0.4771], ["Ga", 0.1667, 0.6667, 0.4351], ["Ga", 0.3333, 1.0, 0.4351], ["Ga", 0.1667, 0.1667, 0.4351], ["Ga", 0.3333, 0.5, 0.4351], ["Ga", 0.5, 0.8333, 0.4351], ["Ga", 0.5, 0.3333, 0.4351], ["Ga", 0.6667, 0.6667, 0.4351], ["Ga", 0.8333, 1.0, 0.4351], ["Ga", 0.6667, 0.1667, 0.4351], ["Ga", 0.8333, 0.5, 0.4351], ["Ga", 0.0, 0.8333, 0.4351], ["Ga", 1.0, 0.3333, 0.4351], ["N", 0.0, 0.5, 0.4214], ["N", 0.1667, 0.8333, 0.4214], ["N", 0.0, 0.0, 0.4214], ["N", 0.1667, 0.3333, 0.4214], ["N", 0.3333, 0.6667, 0.4214], ["N", 0.3333, 0.1667, 0.4214], ["N", 0.5, 0.5, 0.4214], ["N", 0.6667, 0.8333, 0.4214], ["N", 0.5, 0.0, 0.4214], ["N", 0.6667, 0.3333, 0.4214], ["N", 0.8333, 0.6667, 0.4214], ["N", 0.8333, 0.1667, 0.4214], ["Ga", 0.0, 0.5, 0.3794], ["Ga", 0.1667, 0.8333, 0.3794], ["Ga", 0.0, 0.0, 0.3794], ["Ga", 0.1667, 0.3333, 0.3794], ["Ga", 0.3333, 0.6667, 0.3794], ["Ga", 0.3333, 0.1667, 0.3794], ["Ga", 0.5, 0.5, 0.3794], ["Ga", 0.6667, 0.8333, 0.3794], ["Ga", 0.5, 0.0, 0.3794], ["Ga", 0.6667, 0.3333, 0.3794], ["Ga", 0.8333, 0.6667, 0.3794], ["Ga", 0.8333, 0.1667, 0.3794], ["N", 0.1667, 0.6667, 0.3656], ["N", 0.3333, 1.0, 0.3656], ["N", 0.1667, 0.1667, 0.3656], ["N", 0.3333, 0.5, 0.3656], ["N", 0.5, 0.8333, 0.3656], ["N", 0.5, 0.3333, 0.3656], ["N", 0.6667, 0.6667, 0.3656], ["N", 0.8333, 1.0, 0.3656], ["N", 0.6667, 0.1667, 0.3656], ["N", 0.8333, 0.5, 0.3656], ["N", 0.0, 0.8333, 0.3656], ["N", 1.0, 0.3333, 0.3656], ["H", 0.3333, 1.0, 0.3437], ["H", 0.1667, 0.1667, 0.3437], ["H", 0.3333, 0.5, 0.3437], ["H", 0.5, 0.8333, 0.3437], ["H", 0.6667, 0.6667, 0.3437], ["H", 0.6667, 0.1667, 0.3437], ["H", 0.8333, 0.5, 0.3437], ["H", 0.0, 0.8333, 0.3437], ["H", 1.0, 0.3333, 0.3437], ["Ga", 0.0067, 0.5069, 0.0007], ["Ga", 0.1731, 0.8438, 0.9985], ["Ga", 0.0037, 0.0086, 0.9994], ["Ga", 0.1709, 0.3396, 0.9997], ["Ga", 0.3364, 0.6723, 0.0001], ["Ga", 0.3408, 0.1782, 0.0013], ["Ga", 0.5044, 0.5054, 0.9997], ["Ga", 0.6695, 0.8374, 0.0014], ["Ga", 0.5081, 0.0042, 0.0007], ["Ga", 0.6707, 0.3364, 0.9996], ["Ga", 0.8428, 0.6732, 0.0017], ["Ga", 0.8362, 0.1727, 0.9984], ["N", 0.1731, 0.6786, 0.014], ["N", 0.3412, 0.0086, 0.0129], ["N", 0.171, 0.1733, 0.0139], ["N", 0.3372, 0.5047, 0.0133], ["N", 0.5024, 0.8357, 0.0147], ["N", 0.5072, 0.3422, 0.0141], ["N", 0.6719, 0.6696, 0.0138], ["N", 0.8359, 0.0055, 0.0134], ["N", 0.672, 0.1707, 0.0144], ["N", 0.8374, 0.5036, 0.0136], ["N", 0.0069, 0.8435, 0.0137], ["N", 0.0039, 0.3372, 0.0137], ["Ga", 0.1678, 0.6688, 0.0556], ["Ga", 0.3343, 0.0007, 0.0553], ["Ga", 0.1669, 0.1675, 0.0557], ["Ga", 0.3337, 0.5004, 0.0554], ["Ga", 0.5, 0.8335, 0.0561], ["Ga", 0.5015, 0.3348, 0.0558], ["Ga", 0.6671, 0.6666, 0.0557], ["Ga", 0.8339, 0.0013, 0.0554], ["Ga", 0.6678, 0.1671, 0.0557], ["Ga", 0.8337, 0.4998, 0.0556], ["Ga", 0.0017, 0.8353, 0.0556], ["Ga", 0.0002, 0.3333, 0.0554], ["N", 0.0, 0.5, 0.0695], ["N", 0.1667, 0.8333, 0.0695], ["N", 0.0, 0.0, 0.0695], ["N", 0.1667, 0.3333, 0.0695], ["N", 0.3333, 0.6667, 0.0695], ["N", 0.3333, 0.1667, 0.0695], ["N", 0.5, 0.5, 0.0695], ["N", 0.6667, 0.8333, 0.0695], ["N", 0.5, 0.0, 0.0695], ["N", 0.6667, 0.3333, 0.0695], ["N", 0.8333, 0.6667, 0.0695], ["N", 0.8333, 0.1667, 0.0695], ["Ga", 0.0, 0.5, 0.1115], ["Ga", 0.1667, 0.8333, 0.1115], ["Ga", 0.0, 0.0, 0.1115], ["Ga", 0.1667, 0.3333, 0.1115], ["Ga", 0.3333, 0.6667, 0.1115], ["Ga", 0.3333, 0.1667, 0.1115], ["Ga", 0.5, 0.5, 0.1115], ["Ga", 0.6667, 0.8333, 0.1115], ["Ga", 0.5, 0.0, 0.1115], ["Ga", 0.6667, 0.3333, 0.1115], ["Ga", 0.8333, 0.6667, 0.1115], ["Ga", 0.8333, 0.1667, 0.1115], ["N", 0.1667, 0.6667, 0.1253], ["N", 0.3333, 1.0, 0.1253], ["N", 0.1667, 0.1667, 0.1253], ["N", 0.3333, 0.5, 0.1253], ["N", 0.5, 0.8333, 0.1253], ["N", 0.5, 0.3333, 0.1253], ["N", 0.6667, 0.6667, 0.1253], ["N", 0.8333, 1.0, 0.1253], ["N", 0.6667, 0.1667, 0.1253], ["N", 0.8333, 0.5, 0.1253], ["N", 0.0, 0.8333, 0.1253], ["N", 1.0, 0.3333, 0.1253], ["Ga", 0.1667, 0.6667, 0.1673], ["Ga", 0.3333, 1.0, 0.1673], ["Ga", 0.1667, 0.1667, 0.1673], ["Ga", 0.3333, 0.5, 0.1673], ["Ga", 0.5, 0.8333, 0.1673], ["Ga", 0.5, 0.3333, 0.1673], ["Ga", 0.6667, 0.6667, 0.1673], ["Ga", 0.8333, 1.0, 0.1673], ["Ga", 0.6667, 0.1667, 0.1673], ["Ga", 0.8333, 0.5, 0.1673], ["Ga", 0.0, 0.8333, 0.1673], ["Ga", 1.0, 0.3333, 0.1673], ["N", 0.0, 0.5, 0.181], ["N", 0.1667, 0.8333, 0.181], ["N", 0.0, 0.0, 0.181], ["N", 0.1667, 0.3333, 0.181], ["N", 0.3333, 0.6667, 0.181], ["N", 0.3333, 0.1667, 0.181], ["N", 0.5, 0.5, 0.181], ["N", 0.6667, 0.8333, 0.181], ["N", 0.5, 0.0, 0.181], ["N", 0.6667, 0.3333, 0.181], ["N", 0.8333, 0.6667, 0.181], ["N", 0.8333, 0.1667, 0.181], ["Ga", 0.0, 0.5, 0.223], ["Ga", 0.1667, 0.8333, 0.223], ["Ga", 0.0, 0.0, 0.223], ["Ga", 0.1667, 0.3333, 0.223], ["Ga", 0.3333, 0.6667, 0.223], ["Ga", 0.3333, 0.1667, 0.223], ["Ga", 0.5, 0.5, 0.223], ["Ga", 0.6667, 0.8333, 0.223], ["Ga", 0.5, 0.0, 0.223], ["Ga", 0.6667, 0.3333, 0.223], ["Ga", 0.8333, 0.6667, 0.223], ["Ga", 0.8333, 0.1667, 0.223], ["N", 0.1667, 0.6667, 0.2368], ["N", 0.3333, 1.0, 0.2368], ["N", 0.1667, 0.1667, 0.2368], ["N", 0.3333, 0.5, 0.2368], ["N", 0.5, 0.8333, 0.2368], ["N", 0.5, 0.3333, 0.2368], ["N", 0.6667, 0.6667, 0.2368], ["N", 0.8333, 1.0, 0.2368], ["N", 0.6667, 0.1667, 0.2368], ["N", 0.8333, 0.5, 0.2368], ["N", 0.0, 0.8333, 0.2368], ["N", 1.0, 0.3333, 0.2368], ["H", 0.3333, 1.0, 0.2587], ["H", 0.1667, 0.1667, 0.2587], ["H", 0.3333, 0.5, 0.2587], ["H", 0.5, 0.8333, 0.2587], ["H", 0.6667, 0.6667, 0.2587], ["H", 0.6667, 0.1667, 0.2587], ["H", 0.8333, 0.5, 0.2587], ["H", 0.0, 0.8333, 0.2587], ["H", 1.0, 0.3333, 0.2587], ["O", 0.1619, 0.5067, 0.8072], ["Nb", 0.3149, 0.4864, 0.6644], ["Nb", 0.5862, 0.2707, 0.7759], ["O", 0.862, 0.6975, 0.9618], ["Nb", 0.1697, 0.1793, 0.7878], ["O", 0.1046, 0.9304, 0.6333], ["N", 0.6879, 0.6978, 0.7583], ["O", 0.0101, 0.0521, 0.9605], ["O", 0.6332, 0.5148, 0.6907], ["N", 0.7757, 0.7216, 0.8167], ["O", 0.0154, 0.6981, 0.6943], ["Hf", 0.6802, 0.6919, 0.667], ["O", 0.4704, 0.1836, 0.6961], ["O", 0.3644, 0.8781, 0.8478], ["Nb", 0.1087, 0.0752, 0.88], ["Hf", 0.3549, 0.3862, 0.9303], ["Hf", 0.5121, 0.8325, 0.9349], ["N", 0.7578, 0.5119, 0.7419], ["O", 0.4602, 0.1349, 0.8002], ["Nb", 0.9138, 0.6985, 0.8384], ["O", 0.2663, 0.1156, 0.852], ["O", 0.6516, 0.8107, 0.9623], ["O", 0.5624, 0.3386, 0.8494], ["O", 0.8646, 0.8185, 0.9142], ["N", 0.9383, 0.6037, 0.8082], ["Hf", 0.9489, 0.5498, 0.7254], ["O", 0.5046, 0.8691, 0.7422], ["O", 0.3454, 0.6785, 0.9603], ["O", 0.0266, 0.3793, 0.912], ["O", 0.6654, 0.0011, 0.9117], ["N", 0.8451, 0.1842, 0.957], ["Nb", 0.5944, 0.8032, 0.7684], ["O", 0.6302, 0.1783, 0.747], ["Hf", 0.0933, 0.3952, 0.8726], ["O", 0.9492, 0.9344, 0.8623], ["N", 0.1486, 0.0352, 0.6948], ["O", 0.6352, 0.0304, 0.6878], ["O", 0.659, 0.3041, 0.9615], ["O", 0.6501, 0.8325, 0.6417], ["O", 0.1858, 0.6047, 0.861], ["Hf", 0.6914, 0.6741, 0.9384], ["O", 0.5092, 0.5131, 0.9587], ["Nb", 0.3642, 0.6749, 0.7166], ["Hf", 0.9604, 0.4322, 0.8003], ["Hf", 0.5695, 0.5146, 0.7315], ["N", 0.1825, 0.3593, 0.6423], ["N", 0.962, 0.1118, 0.8999], ["O", 0.1759, 0.3499, 0.9585], ["Nb", 0.6209, 0.7379, 0.8319], ["O", 0.6049, 0.7455, 0.9087], ["N", 0.173, 0.8877, 0.958], ["O", 0.3377, 0.7739, 0.9106], ["Nb", 0.2855, 0.0593, 0.9349], ["O", 0.4299, 0.5949, 0.7444], ["O", 0.111, 0.8255, 0.8459], ["O", 0.0008, 0.1608, 0.8008], ["Hf", 0.172, 0.572, 0.9323], ["O", 0.7114, 0.936, 0.8493], ["O", 0.4663, 0.955, 0.6381], ["O", 0.9819, 0.4969, 0.6406], ["O", 0.3204, 0.0108, 0.7384], ["Hf", 0.7817, 0.9275, 0.8913], ["O", 0.3555, 0.6584, 0.6425], ["Hf", 0.0086, 0.8446, 0.6731], ["Nb", 0.1928, 0.8354, 0.7586], ["O", 0.1863, 0.1981, 0.7481], ["N", 0.5053, 0.6961, 0.6897], ["O", 0.8356, 0.7012, 0.6416], ["O", 0.3629, 0.3488, 0.6941], ["O", 0.9407, 0.2971, 0.843], ["N", 0.2598, 0.8192, 0.794], ["O", 0.7017, 0.5271, 0.9162], ["Nb", 0.0002, 0.1932, 0.939], ["O", 0.3167, 0.3148, 0.8081], ["O", 0.1897, 0.2867, 0.865], ["O", 0.3773, 0.8452, 0.6945], ["N", 0.4857, 0.7282, 0.8027], ["O", 0.8736, 0.3844, 0.6985], ["O", 0.2896, 0.4957, 0.9099], ["Nb", 0.5095, 0.3257, 0.6663], ["O", 0.4996, 0.4984, 0.6437], ["O", 0.478, 0.3231, 0.7508], ["N", 0.4972, 0.579, 0.8499], ["O", 0.4494, 0.091, 0.92], ["Hf", 0.295, 0.9876, 0.824], ["N", 0.1512, 0.9379, 0.9023], ["Nb", 0.5195, 0.8711, 0.6656], ["O", 0.9743, 0.454, 0.7594], ["Hf", 0.8196, 0.1137, 0.8191], ["O", 0.1662, 0.0098, 0.7929], ["O", 0.8376, 0.1946, 0.642], ["O", 0.0427, 0.5351, 0.9631], ["Hf", 0.664, 0.1707, 0.9354], ["O", 0.2144, 0.1837, 0.9169], ["Hf", 0.396, 0.3606, 0.8507], ["Nb", 0.6608, 0.4086, 0.8849], ["O", 0.3461, 0.2125, 0.9617], ["O", 0.2213, 0.5181, 0.6973], ["O", 0.7688, 0.24, 0.7998], ["Hf", 0.2158, 0.7915, 0.8819], ["O", 0.5342, 0.9925, 0.9614], ["N", 0.058, 0.6621, 0.9109], ["O", 0.8369, 0.8302, 0.6889], ["O", 0.3759, 0.2125, 0.641], ["Hf", 0.2963, 0.6917, 0.8211], ["Nb", 0.8428, 0.3476, 0.6596], ["Nb", 0.0146, 0.7812, 0.9307], ["O", 0.708, 0.2824, 0.8978], ["Hf", 0.5101, 0.0382, 0.7184], ["O", 0.9945, 0.7464, 0.757], ["Nb", 0.2832, 0.1626, 0.7157], ["Nb", 0.804, 0.6268, 0.7759], ["N", 0.6703, 0.3405, 0.6454], ["O", 0.1967, 0.6969, 0.7371], ["O", 0.7294, 0.962, 0.787], ["O", 0.6732, 0.4421, 0.7947], ["O", 0.825, 0.5587, 0.8655], ["O", 0.4593, 0.3722, 0.8946]]}, "structure_after_r2scan": {"lattice_angstrom": [[9.567, 5.524, 0.0], [-9.567, 5.524, 0.0], [0.0, 0.0, 46.576]], "sites_fractional": [["Ga", 0.9992, 0.5012, 0.6012], ["Ga", 0.1573, 0.8421, 0.6026], ["Ga", 0.0098, 0.9877, 0.6028], ["Ga", 0.1615, 0.3293, 0.6025], ["Ga", 0.3319, 0.6642, 0.603], ["Ga", 0.3331, 0.1679, 0.6022], ["Ga", 0.4939, 0.496, 0.6023], ["Ga", 0.6639, 0.8314, 0.6019], ["Ga", 0.4931, 0.9937, 0.6], ["Ga", 0.6636, 0.3304, 0.6034], ["Ga", 0.8284, 0.6637, 0.6024], ["Ga", 0.8341, 0.1659, 0.603], ["N", 0.1667, 0.6735, 0.5908], ["N", 0.3288, 0.0006, 0.5883], ["N", 0.1645, 0.1628, 0.5891], ["N", 0.3295, 0.497, 0.5881], ["N", 0.4982, 0.829, 0.5874], ["N", 0.5006, 0.3337, 0.5884], ["N", 0.6609, 0.6629, 0.589], ["N", 0.8393, 0.9982, 0.5915], ["N", 0.6639, 0.1627, 0.5892], ["N", 0.829, 0.4972, 0.5888], ["N", 0.9891, 0.8214, 0.5852], ["N", 0.9977, 0.333, 0.5881], ["Ga", 0.1672, 0.6684, 0.5474], ["Ga", 0.3323, 0.0002, 0.5464], ["Ga", 0.1664, 0.1663, 0.5469], ["Ga", 0.3332, 0.4998, 0.5467], ["Ga", 0.4997, 0.8321, 0.5462], ["Ga", 0.5006, 0.3338, 0.5467], ["Ga", 0.666, 0.6659, 0.5469], ["Ga", 0.8348, 0.9999, 0.5477], ["Ga", 0.6667, 0.1669, 0.547], ["Ga", 0.8323, 0.5, 0.5469], ["Ga", 0.9985, 0.8317, 0.5451], ["Ga", 0.0, 0.3333, 0.5466], ["N", 0.0, 0.5, 0.5329], ["N", 0.1667, 0.8333, 0.5329], ["N", 0.0, 0.0, 0.5329], ["N", 0.1667, 0.3333, 0.5329], ["N", 0.3333, 0.6667, 0.5329], ["N", 0.3333, 0.1667, 0.5329], ["N", 0.5, 0.5, 0.5329], ["N", 0.6667, 0.8333, 0.5329], ["N", 0.5, 0.0, 0.5329], ["N", 0.6667, 0.3333, 0.5329], ["N", 0.8333, 0.6667, 0.5329], ["N", 0.8333, 0.1667, 0.5329], ["Ga", 0.0, 0.5, 0.4909], ["Ga", 0.1667, 0.8333, 0.4909], ["Ga", 0.0, 0.0, 0.4909], ["Ga", 0.1667, 0.3333, 0.4909], ["Ga", 0.3333, 0.6667, 0.4909], ["Ga", 0.3333, 0.1667, 0.4909], ["Ga", 0.5, 0.5, 0.4909], ["Ga", 0.6667, 0.8333, 0.4909], ["Ga", 0.5, 0.0, 0.4909], ["Ga", 0.6667, 0.3333, 0.4909], ["Ga", 0.8333, 0.6667, 0.4909], ["Ga", 0.8333, 0.1667, 0.4909], ["N", 0.1667, 0.6667, 0.4771], ["N", 0.3333, 1.0, 0.4771], ["N", 0.1667, 0.1667, 0.4771], ["N", 0.3333, 0.5, 0.4771], ["N", 0.5, 0.8333, 0.4771], ["N", 0.5, 0.3333, 0.4771], ["N", 0.6667, 0.6667, 0.4771], ["N", 0.8333, 1.0, 0.4771], ["N", 0.6667, 0.1667, 0.4771], ["N", 0.8333, 0.5, 0.4771], ["N", 0.0, 0.8333, 0.4771], ["N", 1.0, 0.3333, 0.4771], ["Ga", 0.1667, 0.6667, 0.4351], ["Ga", 0.3333, 1.0, 0.4351], ["Ga", 0.1667, 0.1667, 0.4351], ["Ga", 0.3333, 0.5, 0.4351], ["Ga", 0.5, 0.8333, 0.4351], ["Ga", 0.5, 0.3333, 0.4351], ["Ga", 0.6667, 0.6667, 0.4351], ["Ga", 0.8333, 1.0, 0.4351], ["Ga", 0.6667, 0.1667, 0.4351], ["Ga", 0.8333, 0.5, 0.4351], ["Ga", 0.0, 0.8333, 0.4351], ["Ga", 1.0, 0.3333, 0.4351], ["N", 0.0, 0.5, 0.4214], ["N", 0.1667, 0.8333, 0.4214], ["N", 0.0, 0.0, 0.4214], ["N", 0.1667, 0.3333, 0.4214], ["N", 0.3333, 0.6667, 0.4214], ["N", 0.3333, 0.1667, 0.4214], ["N", 0.5, 0.5, 0.4214], ["N", 0.6667, 0.8333, 0.4214], ["N", 0.5, 0.0, 0.4214], ["N", 0.6667, 0.3333, 0.4214], ["N", 0.8333, 0.6667, 0.4214], ["N", 0.8333, 0.1667, 0.4214], ["Ga", 0.0, 0.5, 0.3794], ["Ga", 0.1667, 0.8333, 0.3794], ["Ga", 0.0, 0.0, 0.3794], ["Ga", 0.1667, 0.3333, 0.3794], ["Ga", 0.3333, 0.6667, 0.3794], ["Ga", 0.3333, 0.1667, 0.3794], ["Ga", 0.5, 0.5, 0.3794], ["Ga", 0.6667, 0.8333, 0.3794], ["Ga", 0.5, 0.0, 0.3794], ["Ga", 0.6667, 0.3333, 0.3794], ["Ga", 0.8333, 0.6667, 0.3794], ["Ga", 0.8333, 0.1667, 0.3794], ["N", 0.1667, 0.6667, 0.3656], ["N", 0.3333, 1.0, 0.3656], ["N", 0.1667, 0.1667, 0.3656], ["N", 0.3333, 0.5, 0.3656], ["N", 0.5, 0.8333, 0.3656], ["N", 0.5, 0.3333, 0.3656], ["N", 0.6667, 0.6667, 0.3656], ["N", 0.8333, 1.0, 0.3656], ["N", 0.6667, 0.1667, 0.3656], ["N", 0.8333, 0.5, 0.3656], ["N", 0.0, 0.8333, 0.3656], ["N", 1.0, 0.3333, 0.3656], ["H", 0.3333, 1.0, 0.3437], ["H", 0.1667, 0.1667, 0.3437], ["H", 0.3333, 0.5, 0.3437], ["H", 0.5, 0.8333, 0.3437], ["H", 0.6667, 0.6667, 0.3437], ["H", 0.6667, 0.1667, 0.3437], ["H", 0.8333, 0.5, 0.3437], ["H", 0.0, 0.8333, 0.3437], ["H", 1.0, 0.3333, 0.3437], ["Ga", 0.0049, 0.5028, 0.0009], ["Ga", 0.1708, 0.8404, 0.9987], ["Ga", 0.0014, 0.0051, 0.9995], ["Ga", 0.1683, 0.3355, 0.9996], ["Ga", 0.334, 0.6691, 0.0003], ["Ga", 0.3384, 0.1742, 0.001], ["Ga", 0.5017, 0.502, 0.0002], ["Ga", 0.667, 0.8339, 0.0016], ["Ga", 0.5066, 0.001, 0.0006], ["Ga", 0.6687, 0.3325, 0.9993], ["Ga", 0.8402, 0.6693, 0.002], ["Ga", 0.8348, 0.1695, 0.9983], ["N", 0.1707, 0.6751, 0.0141], ["N", 0.3395, 0.0056, 0.0128], ["N", 0.1694, 0.1699, 0.0139], ["N", 0.3346, 0.5014, 0.0134], ["N", 0.5005, 0.8328, 0.0148], ["N", 0.5051, 0.3384, 0.014], ["N", 0.67, 0.6666, 0.014], ["N", 0.8338, 0.0021, 0.0135], ["N", 0.6705, 0.1677, 0.0143], ["N", 0.8356, 0.5, 0.0136], ["N", 0.0046, 0.84, 0.0137], ["N", 0.0023, 0.3335, 0.0138], ["Ga", 0.1675, 0.6684, 0.0556], ["Ga", 0.3341, 0.0004, 0.0552], ["Ga", 0.1667, 0.1672, 0.0556], ["Ga", 0.3331, 0.4999, 0.0555], ["Ga", 0.4997, 0.8332, 0.0561], ["Ga", 0.5012, 0.3342, 0.0557], ["Ga", 0.6668, 0.6663, 0.0559], ["Ga", 0.8336, 0.001, 0.0553], ["Ga", 0.6677, 0.1668, 0.0556], ["Ga", 0.8333, 0.4992, 0.0556], ["Ga", 0.0013, 0.8349, 0.0556], ["Ga", 1.0, 0.3327, 0.0554], ["N", 0.0, 0.5, 0.0695], ["N", 0.1667, 0.8333, 0.0695], ["N", 0.0, 0.0, 0.0695], ["N", 0.1667, 0.3333, 0.0695], ["N", 0.3333, 0.6667, 0.0695], ["N", 0.3333, 0.1667, 0.0695], ["N", 0.5, 0.5, 0.0695], ["N", 0.6667, 0.8333, 0.0695], ["N", 0.5, 0.0, 0.0695], ["N", 0.6667, 0.3333, 0.0695], ["N", 0.8333, 0.6667, 0.0695], ["N", 0.8333, 0.1667, 0.0695], ["Ga", 0.0, 0.5, 0.1115], ["Ga", 0.1667, 0.8333, 0.1115], ["Ga", 0.0, 0.0, 0.1115], ["Ga", 0.1667, 0.3333, 0.1115], ["Ga", 0.3333, 0.6667, 0.1115], ["Ga", 0.3333, 0.1667, 0.1115], ["Ga", 0.5, 0.5, 0.1115], ["Ga", 0.6667, 0.8333, 0.1115], ["Ga", 0.5, 0.0, 0.1115], ["Ga", 0.6667, 0.3333, 0.1115], ["Ga", 0.8333, 0.6667, 0.1115], ["Ga", 0.8333, 0.1667, 0.1115], ["N", 0.1667, 0.6667, 0.1253], ["N", 0.3333, 1.0, 0.1253], ["N", 0.1667, 0.1667, 0.1253], ["N", 0.3333, 0.5, 0.1253], ["N", 0.5, 0.8333, 0.1253], ["N", 0.5, 0.3333, 0.1253], ["N", 0.6667, 0.6667, 0.1253], ["N", 0.8333, 1.0, 0.1253], ["N", 0.6667, 0.1667, 0.1253], ["N", 0.8333, 0.5, 0.1253], ["N", 0.0, 0.8333, 0.1253], ["N", 1.0, 0.3333, 0.1253], ["Ga", 0.1667, 0.6667, 0.1673], ["Ga", 0.3333, 1.0, 0.1673], ["Ga", 0.1667, 0.1667, 0.1673], ["Ga", 0.3333, 0.5, 0.1673], ["Ga", 0.5, 0.8333, 0.1673], ["Ga", 0.5, 0.3333, 0.1673], ["Ga", 0.6667, 0.6667, 0.1673], ["Ga", 0.8333, 1.0, 0.1673], ["Ga", 0.6667, 0.1667, 0.1673], ["Ga", 0.8333, 0.5, 0.1673], ["Ga", 0.0, 0.8333, 0.1673], ["Ga", 1.0, 0.3333, 0.1673], ["N", 0.0, 0.5, 0.181], ["N", 0.1667, 0.8333, 0.181], ["N", 0.0, 0.0, 0.181], ["N", 0.1667, 0.3333, 0.181], ["N", 0.3333, 0.6667, 0.181], ["N", 0.3333, 0.1667, 0.181], ["N", 0.5, 0.5, 0.181], ["N", 0.6667, 0.8333, 0.181], ["N", 0.5, 0.0, 0.181], ["N", 0.6667, 0.3333, 0.181], ["N", 0.8333, 0.6667, 0.181], ["N", 0.8333, 0.1667, 0.181], ["Ga", 0.0, 0.5, 0.223], ["Ga", 0.1667, 0.8333, 0.223], ["Ga", 0.0, 0.0, 0.223], ["Ga", 0.1667, 0.3333, 0.223], ["Ga", 0.3333, 0.6667, 0.223], ["Ga", 0.3333, 0.1667, 0.223], ["Ga", 0.5, 0.5, 0.223], ["Ga", 0.6667, 0.8333, 0.223], ["Ga", 0.5, 0.0, 0.223], ["Ga", 0.6667, 0.3333, 0.223], ["Ga", 0.8333, 0.6667, 0.223], ["Ga", 0.8333, 0.1667, 0.223], ["N", 0.1667, 0.6667, 0.2368], ["N", 0.3333, 1.0, 0.2368], ["N", 0.1667, 0.1667, 0.2368], ["N", 0.3333, 0.5, 0.2368], ["N", 0.5, 0.8333, 0.2368], ["N", 0.5, 0.3333, 0.2368], ["N", 0.6667, 0.6667, 0.2368], ["N", 0.8333, 1.0, 0.2368], ["N", 0.6667, 0.1667, 0.2368], ["N", 0.8333, 0.5, 0.2368], ["N", 0.0, 0.8333, 0.2368], ["N", 1.0, 0.3333, 0.2368], ["H", 0.3333, 1.0, 0.2587], ["H", 0.1667, 0.1667, 0.2587], ["H", 0.3333, 0.5, 0.2587], ["H", 0.5, 0.8333, 0.2587], ["H", 0.6667, 0.6667, 0.2587], ["H", 0.6667, 0.1667, 0.2587], ["H", 0.8333, 0.5, 0.2587], ["H", 0.0, 0.8333, 0.2587], ["H", 1.0, 0.3333, 0.2587], ["O", 0.1236, 0.486, 0.8095], ["Nb", 0.3066, 0.4723, 0.6647], ["Nb", 0.5858, 0.2432, 0.7771], ["O", 0.8537, 0.6847, 0.962], ["Nb", 0.1575, 0.1589, 0.788], ["O", 0.0984, 0.9248, 0.6336], ["N", 0.6665, 0.6744, 0.7608], ["O", 0.0045, 0.042, 0.9605], ["O", 0.6208, 0.5001, 0.6909], ["N", 0.7557, 0.7062, 0.8168], ["O", 0.0078, 0.6908, 0.6941], ["Hf", 0.67, 0.6799, 0.6678], ["O", 0.4634, 0.1712, 0.6962], ["O", 0.3516, 0.8563, 0.848], ["Nb", 0.0988, 0.0615, 0.8802], ["Hf", 0.3534, 0.3735, 0.9308], ["Hf", 0.5047, 0.8247, 0.935], ["N", 0.7569, 0.5186, 0.7408], ["O", 0.4547, 0.1168, 0.8019], ["Nb", 0.9017, 0.7012, 0.84], ["O", 0.2564, 0.104, 0.8517], ["O", 0.645, 0.8032, 0.9626], ["O", 0.558, 0.339, 0.8474], ["O", 0.857, 0.8066, 0.9145], ["N", 0.9371, 0.6147, 0.8096], ["Hf", 0.9443, 0.5443, 0.726], ["O", 0.4868, 0.8494, 0.7417], ["O", 0.3411, 0.6739, 0.9608], ["O", 0.0255, 0.3674, 0.9117], ["O", 0.6605, 0.9933, 0.9117], ["N", 0.8422, 0.1762, 0.9569], ["Nb", 0.573, 0.7794, 0.769], ["O", 0.6185, 0.154, 0.7465], ["Hf", 0.0696, 0.373, 0.8712], ["O", 0.9368, 0.9157, 0.8619], ["N", 0.14, 0.0228, 0.695], ["O", 0.6202, 0.0099, 0.6873], ["O", 0.6568, 0.2971, 0.9613], ["O", 0.6407, 0.8203, 0.6418], ["O", 0.1665, 0.5841, 0.8628], ["Hf", 0.6845, 0.6666, 0.9391], ["O", 0.5036, 0.5048, 0.9596], ["Nb", 0.35, 0.6587, 0.717], ["Hf", 0.9208, 0.4186, 0.8022], ["Hf", 0.562, 0.4992, 0.733], ["N", 0.1774, 0.3464, 0.6422], ["N", 0.9531, 0.0991, 0.8991], ["O", 0.1711, 0.3367, 0.9586], ["Nb", 0.5982, 0.7205, 0.8315], ["O", 0.5981, 0.7374, 0.9092], ["N", 0.1684, 0.8781, 0.9581], ["O", 0.3307, 0.7629, 0.9105], ["Nb", 0.2779, 0.0469, 0.9346], ["O", 0.413, 0.5762, 0.7441], ["O", 0.1048, 0.8185, 0.8473], ["O", 0.9875, 0.1313, 0.8025], ["Hf", 0.1695, 0.5607, 0.9324], ["O", 0.6969, 0.9184, 0.8494], ["O", 0.4549, 0.9419, 0.6376], ["O", 0.9793, 0.4953, 0.6408], ["O", 0.3119, 0.9977, 0.7385], ["Hf", 0.7703, 0.9138, 0.8911], ["O", 0.3459, 0.6469, 0.6424], ["Hf", 0.9985, 0.8352, 0.6733], ["Nb", 0.1844, 0.8241, 0.7596], ["O", 0.1783, 0.1827, 0.7483], ["N", 0.4941, 0.6826, 0.6898], ["O", 0.8271, 0.6935, 0.6415], ["O", 0.3528, 0.3345, 0.694], ["O", 0.9112, 0.2758, 0.843], ["N", 0.2489, 0.8022, 0.7945], ["O", 0.6742, 0.5118, 0.916], ["Nb", 0.995, 0.1825, 0.9386], ["O", 0.3025, 0.2984, 0.8076], ["O", 0.1745, 0.2738, 0.8644], ["O", 0.36, 0.8264, 0.6936], ["N", 0.4591, 0.704, 0.8024], ["O", 0.8682, 0.3789, 0.6989], ["O", 0.2948, 0.49, 0.9125], ["Nb", 0.5034, 0.3145, 0.667], ["O", 0.4933, 0.4902, 0.6436], ["O", 0.4845, 0.3133, 0.7538], ["N", 0.4744, 0.5644, 0.8504], ["O", 0.443, 0.0788, 0.9199], ["Hf", 0.2854, 0.9691, 0.825], ["N", 0.1425, 0.9254, 0.9023], ["Nb", 0.5022, 0.8522, 0.6652], ["O", 0.9508, 0.4456, 0.7617], ["Hf", 0.8054, 0.0906, 0.8192], ["O", 0.1623, 0.9934, 0.7925], ["O", 0.8356, 0.1928, 0.6424], ["O", 0.0409, 0.5214, 0.9633], ["Hf", 0.6592, 0.1634, 0.935], ["O", 0.205, 0.1706, 0.9165], ["Hf", 0.3823, 0.3452, 0.8504], ["Nb", 0.6476, 0.3989, 0.8843], ["O", 0.3415, 0.2021, 0.9613], ["O", 0.2103, 0.5017, 0.697], ["O", 0.7484, 0.2093, 0.7983], ["Hf", 0.203, 0.7745, 0.8824], ["O", 0.5312, 0.987, 0.9614], ["N", 0.0482, 0.6491, 0.9119], ["O", 0.8268, 0.8176, 0.6896], ["O", 0.3721, 0.2042, 0.6409], ["Hf", 0.2733, 0.6664, 0.822], ["Nb", 0.8409, 0.346, 0.66], ["Nb", 0.0073, 0.7703, 0.9312], ["O", 0.6993, 0.2759, 0.8972], ["Hf", 0.4956, 0.0176, 0.7178], ["O", 0.9874, 0.7421, 0.7575], ["Nb", 0.2739, 0.1489, 0.716], ["Nb", 0.8031, 0.6189, 0.7769], ["N", 0.6676, 0.3369, 0.6457], ["O", 0.1827, 0.6811, 0.7373], ["O", 0.7078, 0.9361, 0.7882], ["O", 0.7095, 0.4197, 0.7936], ["O", 0.8136, 0.5576, 0.8664], ["O", 0.4431, 0.3478, 0.8932]]}, "definitions": "The barrier for holes is the channel's valence edge less the insulator's, and that for electrons is the insulator's conduction edge less the channel's. By our own rule, the glass's valence edge passes over one filled level for every 20 anions, which in oxides usually puts it 0.2 to 0.7 eV under the highest, and with nitrogen can put it further. Its conduction edge passes over up to as many empty levels that are spread over fewer than ten atoms.", "run_times": ["r²SCAN and HSE06 on the channel's crystal (4 atoms): 11 s on 16 vCPUs (Intel Xeon).", "melt, quench and vibrations of the glass with PET-MAD, 6 runs (103 atoms): 875 to 1,107 s each on 4 vCPUs (Intel Xeon).", "r²SCAN relaxation of the glass in the DFT code, 6 runs (103 atoms): 410 to 1,751 s each on 16 vCPUs (AMD EPYC, Intel Xeon).", "levels of the glass in the DFT code, once with HSE06 and twice with dielectric-dependent PBE0, 6 runs (103 atoms): 524 to 1,019 s each on 16 vCPUs (Intel Xeon).", "melt and quench of the insulator on the channel with PET-MAD, 10 runs (286 atoms): 669 to 1,629 s each on 16 vCPUs (AMD EPYC, Intel Xeon).", "r²SCAN relaxation of the stack in the DFT code, 10 runs (376 atoms): 386 to 1,459 s each on 16 vCPUs (AMD EPYC, Intel Xeon)."]}